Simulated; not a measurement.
{"formula": "Fe2CoAlC", "space_group": "P4/mmm", "property": "magnetic moments under pressure", "method": {"name": "r²SCAN, from cells of slightly less and more volume with the shape and atoms relaxed, at 0 K", "program": "dft", "known_error": "In our tests of r²SCAN on three strongly magnetic metals, the net moment's fall with pressure was within 12% of the measured one in two of them, but three times too small in YFe₂, and in 29 crystals whose d ln m/d ln V was 1 or more, another meta-GGA found no magnetic order in half, and typically differed by a factor of two in the rest."}, "notes": ["The remaining notes are on the crystal's structure and ground state.", "r²SCAN puts the magnetic metals Cr, Fe and Co too low in energy beside many of their compounds, so one that has been made can seem unstable, most of all where that element is among its competing phases.", "r²SCAN can give a metal moments that are too large, or that the real one lacks, and can choose the wrong order."], "caution": "The crystal's structure or ground state is in some doubt; see the notes after the results.", "values": {"log_moment_slope_with_log_volume": 1.79, "hydrostatic_bulk_modulus_GPa": 169}, "structure": {"cell": {"a": 3.789, "c": 3.77}, "sites": [["Fe", "2e", 0, 0.5, 0.5], ["Co", "1a", 0, 0, 0], ["Al", "1c", 0.5, 0.5, 0], ["C", "1b", 0, 0, 0.5]], "relaxed_in": "r²SCAN", "starting_structure": "a calculated one from the Alexandria database"}, "ground_state": {"method": "r²SCAN", "program": "dft", "energy_above_hull_meV_per_atom": 200, "magnetic_order": "antiferromagnetic"}, "notes_on_the_results": {"notes": ["With 2% less and more volume (steps of 0.02 in ln V), and the shape and atoms relaxed, in the same magnetic order, the pressure changes by +3.51 and −3.26 GPa, which is a bulk modulus of 169 GPa. Each 1% of volume changes a by 0.33% and c by 0.34%.", "The integral of the spin density's size, which is 1.20 μB per atom, changes by −3.74% when squeezed and by +3.42% when stretched, so d ln m/d ln V is 1.79.", "The remaining notes are on the crystal's structure and ground state.", "In its magnetic order, a distortion strains the crystal by up to 2.5%, which is averaged out in the structure that is given."]}, "run_times": {"this_property": ["r²SCAN relaxation in a fixed cell, 7 runs (10 atoms, 800 k-points, spin-polarised, 1 step): 18 to 22 s each on 16 vCPUs (AMD EPYC), summing to 2.3 min."]}}